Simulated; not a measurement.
{"formula": "LaCoAg", "space_group": "Pmma", "property": "magnetocrystalline anisotropy and orbital moments", "method": {"name": "r²SCAN with spin–orbit coupling, in the projected form, by second variation, summed by tetrahedra", "program": "dft", "known_error": "On 20 ferromagnetic metals in our tests, given their measured structures and orders, it had the measured easy direction for 16 and the anisotropy constant within a factor of two for 10, but another order can reverse its sign. r²SCAN has no unique form for spins that can tilt. On 60 random magnets with small cells, in the DFT code but with smearing, older PAW data and coarser k-meshes, the spin–orbit part in its multicollinear form, which we trust less, differed from the projected form's by a median of 21%, and had the other sign for 6. In the projected form, second variation came within 10% of self-consistent runs for 56 of the 58 of those that had both."}, "notes": ["These values belong to the calculated collinear order, which may well not be the real one, and another order would have others.", "The remaining notes are on the crystal's structure and ground state.", "r²SCAN puts the magnetic metals Cr, Fe and Co too low in energy beside many of their compounds, so one that has been made can seem unstable, most of all where that element is among its competing phases.", "r²SCAN can give a metal moments that are too large, or that the real one lacks, and can choose the wrong order."], "structure": {"cell": {"a": 4.217, "b": 4.087, "c": 7.941}, "sites": [["La", "2e", 0.25, 0, 0.2137], ["Co", "2f", 0.25, 0.5, 0.9439], ["Ag", "2f", 0.25, 0.5, 0.6081]], "relaxed_in": "r²SCAN", "starting_structure": "a calculated one from the Alexandria database"}, "values": {"anisotropy_constant_MJ_per_m3": 0.11, "anisotropy_energy_meV_per_magnetic_atom": 0.048, "easy_axis": "b", "hard_axis": "a", "direction_is_clear_of_the_k_point_error": true, "orbital_moments_μB": {"spins along b": {"Co": 0.069}, "spins along c": {"Co": 0.07}}}, "ground_state": {"method": "r²SCAN", "program": "dft", "energy_above_hull_meV_per_atom": 82, "magnetic_order": "antiferromagnetic"}, "notes_on_the_results": {"notes": ["In the calculated order, spins are parallel out to 2.29 Å, and opposed in all of the Co–Co pairs at 4.09 Å and in none at 4.22 Å. The real crystal's pattern can be another.", "Spin–orbit coupling is added to the collinear state by second variation. In r²SCAN the spin moments within atomic spheres are Co ±1.62 μB.", "The easiest direction is b. Spins along c cost 0.048 meV per magnetic atom more, and along a, the hardest, 0.189. The barrier between the first two is K = 0.112 MJ/m³, to within about 0.011 from the k-points and how they are summed.", "In meV per magnetic atom, the energy along c less that along b is made of +0.062 from spin–orbit coupling in second variation with smearing, −0.003 from removing the smearing and −0.011 from the dipolar fields between the atoms (without a sample's shape). Half the change in each element's spin–orbit energy is La +0.075, Co +0.018, Ag −0.032. That splits what two elements cause together equally between them, and would add up to the first part if second order were exact.", "Orbital moments are means over a site's atoms, projected on orthogonalised (Löwdin) atomic orbitals, in second variation, and positive where parallel to the atom's spin.", "The dipolar part is summed over the spin density of the run without spin–orbit coupling. It leaves out each atom's field on itself, taking an atom to be all the points that lie nearest to it. With touching spheres as the atoms, it would be −0.014 meV per magnetic atom, in place of −0.011.", "In its projected form, r²SCAN sees the spin density only along the direction that is being tested, so a tilt of the spins away from that direction has no exchange field.", "The finest k-mesh has 1,200 points. The directions' energies are summed on it by tetrahedra, which have no smearing but converge more slowly with the k-mesh. The density, the spin and orbital moments and the elements' shares have a Gaussian smearing of 0.1 eV. The PAW data and the cutoff, of 561 eV, are the defaults of the DFT code.", "The anisotropy is for 0 K, and includes the dipolar energy. We haven't tested the orbital moments against measurements. The anisotropy belongs to the distorted crystal, and can be quite different in space group Cmcm, with which the relaxation began.", "The remaining notes are on the crystal's structure and ground state.", "The crystal's relaxation began in space group Cmcm with 6 atoms in the primitive cell, and didn't keep that symmetry."]}, "run_times": {"this_property": ["r²SCAN single point (12 atoms, 150 k-points, spin-polarised): 38 s on 8 vCPUs (Intel Xeon).", "NumPy and SciPy, dipolar sum over the spin density: 6 s on 8 vCPUs (Intel Xeon).", "r²SCAN single point with force-theorem magnetic anisotropy, continued from the converged state (12 atoms, 150 k-points, 1,200-point k-mesh for the non-self-consistent bands, spin-polarised): 9.7 min on 8 vCPUs (Intel Xeon).", "Together these used 84 vCPU-minutes."]}}